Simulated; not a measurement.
{"property": "capture of carriers at a defect's level", "host": "monoclinic ZrO₂", "formula": "ZrO2", "space_group": "P2_1/c", "defect": "S on a site of O", "symbol": "S_O", "level": "(+5/+4)", "lies_on": "site 2 of O's 2 kinds (3 Zr at a mean 2.09 Å in the crystal)", "series": ["Capture at the levels of S_O in monoclinic ZrO₂", "Capture at the (+5/+4) level of S_O in monoclinic ZrO₂, alone and with a neighbouring defect", "Capture at the (+5/+4) level of defects on a site of O in monoclinic ZrO₂", "Capture at the (+5/+4) level of S on an anion's site, in several hosts"], "method": "Every value is calculated by DFT, and not measured, in our plane-wave PAW DFT code. Each is under its method's name: the screened hybrid HSE06; DD-r²SCAN, which is r²SCAN with a share of 1/ε∞ = 0.206 of unscreened exact exchange; the middle-range hybrid HISS; or plain r²SCAN, whose gap is too narrow. The cell has 144 sites, on r²SCAN's lattice, with one mean-value k-point and smooth cutoffs centred on 510 eV (HSE06 and HISS) and 540 eV (DD-r²SCAN and r²SCAN). Each charge's start came from a search of many sites, shapes and spins in r²SCAN and HSE06. HSE06 relaxed those starts. To find two states that a downhill path joins, one charge's structure is then given the other charge and relaxed. Each method relaxed both states at those spins, and followed each along the line through the minima, with closed shells kept unpolarised. Lower electronic states were searched for at both minima's structures, and not at the other points. The points take a looser SCF tolerance than the default, which moved a test's energy by under 0.2 meV. Where the carrier leaves its orbital on the defect, the difference of the two curves is extended as a straight line. Levels have Kumagai and Oba's correction (Phys. Rev. B 89, 195205), and count from that method's own band edges. The ions beyond the cell are added, as a second vibration that a point charge displaces, to the relaxation energies, Huang–Rhys factors, light, barriers and cross-sections. Cross-sections follow Alkauskas, Yan and Van de Walle (Phys. Rev. B 90, 075202), on each method's anharmonic curves. All take HSE06's electron–phonon coupling with the bands within 26 meV of the edge, uncorrected for the cell's charge, and a point charge's Sommerfeld factor at HSE06's harmonic mean mass. That analysis is by our own code. There is no spin–orbit coupling, dispersion term, vibrational entropy or narrowing of the gap by vibrations.", "lab_check": {"result": "This kind missed most of the marks that were set before it was compared with measurements. Only its levels passed. The figures are HSE06's, mostly for Si, Ge and GaN, and no gate oxide or silicon nitride was checked.", "levels": "Passed in HSE06 and DD-r²SCAN, and missed in the other two. 55 of 57 were found, and missed by 0.13 eV on average (10% of the gap), and by up to 0.67. DD-r²SCAN's missed by 0.13, HISS's by 0.18 and r²SCAN's by 0.28. Differences within a host missed by 0.14 eV, which is 90% of their mean size, though those over 0.2 eV had the right sign in 93% of pairs. The only three in oxides (Ga₂O₃ and ZnO) were all about 0.4 eV too shallow (34 to 71% of their depth). HSE06's gaps of GaN and AlN are 8% too narrow, and the other hybrids' 5 to 16% too wide. Oxides' gaps may be further off.", "relaxation_energies": "Missed. 20 were too large by 0.17 eV on average (53% of the measured mean), as an offset and not a factor, and the other hybrids' were larger still. In GaN about 0.07 eV of that comes from how the measured ones are defined. Changes within a host were good to 28%, and those over 0.1 eV had the right sign in 96% of pairs. Ten phonon energies were 37% too low, largely as they leave out the ions beyond the cell.", "light": "Missed. All 16 energies were too low, by 0.45 eV on average (17%; DD-r²SCAN's missed by 12% and HISS's by 11%) and by up to 1.3 in ZnO, though changes over 0.2 eV within a host all had the right sign. Ten widths in GaN were within 11% on average, but their order was unreliable.", "cross_sections": "Missed badly. 30 of 44 got a value. The 16 that release under three times their relaxation energy were off by a median factor of 10, and by up to 10⁵. The other 14 were off by a median factor of about 6,000, and by up to 10¹⁰ or more, nearly all too low, as were all 7 at attractive centres.", "barriers": "Missed. The cross-sections' own had a value for only 11, which missed by 0.02 eV on average, or as much as their size. Of the 16 classical barriers on the curves, 8 were under 0.1 eV, and the rest were 0.12 to 2.3 eV. So a high barrier or a small cross-section here doesn't show that the real capture is slow."}, "known_error": "A random sample, of 69 levels of 25 defects, was repeated in HSE06 in a cell about twice as large, at one k-point. In gaps over 2 eV the levels moved by 0.3% of the gap on average, the relaxation energies by 1.5% of their mean and the barriers by 5% of theirs. In narrower gaps those were 1.3%, 7% and 27%, the last mostly in a few cases. Cross-sections typically moved under twofold, but at worst by over 10⁵ (in Ge). By the later, fuller set of those repeats, about one in nine distances between the minima, and one in seven Huang–Rhys factors, moved by 10% or more. Searching 26 crossings in all coordinates changed their barriers by about 20% of their mean, and lowered 5 by over 0.1 eV. In a small cell, VASP's HSE06 repeated 172 sums of the two relaxation energies to 0.3% of their mean in the wider gaps, and to 0.5% in the narrower. In one more it ended in another electronic state, and was 55% higher. A barrier that rests on an extended curve is rough. Searching 47 defects again, with three times the random moves, found a state that was over 0.1 eV lower at 5 of their 154 stable charges (3%), all in oxides.", "definitions": "Q is the mass-weighted distance along the straight line from the higher charge's minimum (x = 0) to the lower's (x = 1). A charge's relaxation energy is its energy at the other's structure above its own minimum. Its phonon energy is from the cell's curvature along Q about that minimum, and its Huang–Rhys factor counts the phonons in its relaxation. A barrier on the curves is the least classical energy at which the two states meet, with the carrier at its band's edge. Tunnelling or a crossing off the line can make a real activation energy far lower, and a repulsive centre's field adds to it. Marcus's is (released − λ)²/4λ, for the mean relaxation energy λ, where the two are within twofold. A capture is inverted if it releases more than the final charge's relaxation energy. Light's energies are vertical ones, between the level and that band's edge. They're given where they lie in the gap and both charges keep the carrier on the defect, and don't show that it glows. A width is at half height, for a Gaussian. It takes one vibration along the line for all those in the cell, and so is narrower than they would give wherever soft and stiff ones both take part. A cross-section is for direct capture by many phonons alone, into one final structure, and is the coefficient over √(3kT/m), with the density-of-states mass. It leaves out capture through excited or hydrogen-like states, other vibrations, Auger capture and light, so a real one can be far larger. The carrier is taken to be in its band, though many oxides trap holes by themselves. A host's atom between the sites, with an empty site beside it, has sometimes just swung aside by about 1 Å, with its bonds whole. A small v is a vacancy.", "notes_with_values_in_HSE06_unless_they_name_another_method": ["In this host HSE06 traps a hole with no defect, about 0.18 eV from its band's edge. So a defect binds one only by as much as its level is deeper than that.", "Some of these results are doubtful; see the notes after them."], "band_gap_eV": {"HSE06": 5.29, "DD-r²SCAN": 6.01, "HISS": 6.14, "r²SCAN": 4.15}, "level_above_valence_band_eV": {"HSE06": 0.55, "DD-r²SCAN": 0.91, "HISS": 0.97, "r²SCAN": -0.06}, "distance_between_the_minima_u½Å": {"HSE06": 2.31, "DD-r²SCAN": 2.35, "HISS": 2.38, "r²SCAN": 2.19}, "longest_move_of_an_atom_Å": {"HSE06": 0.13, "DD-r²SCAN": 0.15, "HISS": 0.15, "r²SCAN": 0.13}, "part_of_each_relaxation_energy_from_ions_beyond_the_cell_eV": 0.27, "states": [{"charge": 5, "net_spin_μB": 1, "structure_in_HSE06": "One S lies between the sites, with 2 O at 1.54 to 1.55 Å and 4 Zr at 2.59 to 3.16 Å. A 3-fold site of O is empty, 2.00 Å from the S.", "relaxation_is_a_rough_one_from_an_extended_curve_in": "r²SCAN", "relaxation_energy_eV": {"HSE06": 1.08, "DD-r²SCAN": 1.13, "HISS": 1.23, "r²SCAN": 0.88}, "phonon_energy_meV": {"HSE06": 36, "DD-r²SCAN": 36, "HISS": 37, "r²SCAN": 34}, "Huang_Rhys_factor": {"HSE06": 26.0, "DD-r²SCAN": 27.0, "HISS": 29.0, "r²SCAN": 21.0}}, {"charge": 4, "net_spin_μB": 0, "structure_in_HSE06": "One S lies between the sites, with 2 O at 1.61 to 1.65 Å and 4 Zr at 2.52 to 3.14 Å. A 3-fold site of O is empty, 1.99 Å from the S.", "relaxation_energy_eV": {"HSE06": 1.2, "DD-r²SCAN": 1.25, "HISS": 1.33, "r²SCAN": 1.08}, "phonon_energy_meV": {"HSE06": 40, "DD-r²SCAN": 40, "HISS": 41, "r²SCAN": 39}, "Huang_Rhys_factor": {"HSE06": 27.0, "DD-r²SCAN": 28.0, "HISS": 29.0, "r²SCAN": 24.0}}], "electron_capture": {"reaction": "S_O(+5) + e⁻ → S_O(+4)", "centre": "attractive", "energy_released_eV": {"HSE06": 4.74, "DD-r²SCAN": 5.1, "HISS": 5.17, "r²SCAN": 4.22}, "barrier_rests_on_an_extended_curve_in": "HSE06, DD-r²SCAN, HISS and r²SCAN", "barrier_on_the_curves_eV": {"HSE06": "over 2.5", "DD-r²SCAN": "over 2.5", "HISS": "over 2.5", "r²SCAN": "over 2.5"}, "Marcus's_barrier_eV": {"HSE06": "over 2.5", "DD-r²SCAN": "over 2.5", "HISS": "over 2.5", "r²SCAN": "over 2.5"}, "emitted_light_eV": {"HSE06": 3.53, "DD-r²SCAN": 3.85, "HISS": 3.83, "r²SCAN": 3.14}, "its_width_at_0_K_eV": {"HSE06": 0.57, "DD-r²SCAN": 0.58, "HISS": 0.59, "r²SCAN": 0.55}, "doubts_on_the_cross_section": "In HSE06 the capture releases over three times its relaxation energy, where one vibration gives far too little, and other routes usually take over. An attractive centre often captures much faster through its hydrogen-like states.", "direct_multiphonon_cross_section_at_300_K_cm²": {"HSE06": "under 1e-24", "DD-r²SCAN": "under 1e-24", "HISS": "under 1e-24", "r²SCAN": "under 1e-24"}, "in_HSE06": {"coupling_eV_per_u½Å": 0.019, "coupling_taken_at": "S_O(+4)", "Sommerfeld_factor_at_300_K": 49.0}}, "hole_capture": {"reaction": "S_O(+4) + h⁺ → S_O(+5)", "centre": "repulsive", "energy_released_eV": {"HSE06": 0.55, "DD-r²SCAN": 0.91, "HISS": 0.97, "r²SCAN": -0.06}, "barrier_on_the_curves_eV": {"HSE06": 0.07, "DD-r²SCAN": 0.01, "HISS": 0.02}, "Marcus's_barrier_eV": {"HSE06": 0.08, "DD-r²SCAN": 0.02, "HISS": 0.02, "r²SCAN": 0.28}, "absorbed_light_that_frees_the_carrier_eV": {"HSE06": 1.76, "DD-r²SCAN": 2.16, "HISS": 2.3, "r²SCAN": 1.01}, "doubts_on_the_cross_section": "A point charge overstates the repulsion of so heavy or weakly screened a carrier.", "direct_multiphonon_cross_section_at_300_K_cm²": {"HSE06": "under 1e-24", "DD-r²SCAN": 1e-24, "HISS": "under 1e-24", "r²SCAN": "under 1e-24"}, "in_HSE06": {"coupling_eV_per_u½Å": 0.0028, "coupling_taken_at": "S_O(+5)", "Sommerfeld_factor_at_300_K": 9.4e-09}}, "agreement_between_methods": {"the_level_lies": {"in the gap's lower half": "HSE06, DD-r²SCAN and HISS", "outside the gap": "r²SCAN"}, "the_lower_barrier_on_the_curves_is": {"the hole's": "HSE06, DD-r²SCAN, HISS and r²SCAN"}, "the_electron's_capture_is": {"inverted": "HSE06, DD-r²SCAN, HISS and r²SCAN"}, "the_hole's_capture_is": {"not inverted": "HSE06, DD-r²SCAN, HISS and r²SCAN"}, "range_of_λ_among_the_hybrids_as_percent_of_its_mean": 12}, "atoms_in_HSE06": {"orbital_that_takes_the_carrier": "By Löwdin's projections at x = 0.5 and one k-point, which can make like atoms differ, it has 45% on S1 (mostly p), 12% on O2 (mostly p), 10% on O1 (mostly p) and 5% on O9 (mostly p), and 2% on the half of the atoms that is furthest from the defect.", "bonds_and_near_distances_that_change_most_Å_from_+5_to_+4": ["Zr4–S1 2.695 → 2.519", "O1–Zr6 2.344 → 2.229", "Zr4–O2 2.398 → 2.286", "O2–S1 1.555 → 1.654", "O2–Zr7 2.516 → 2.425", "Zr5–S1 3.157 → 3.071"], "columns": "atom | place at x = 0, in Å from the defect's middle | move to x = 1, in Å | moments at x = 0 and 1, in μB | Bader charges likewise", "nearest_atoms": ["S1 | -0.19 -0.86 0.47 | -0.12 0.01 -0.06 | 0.46 0.00 | 1.75 1.13", "O1 | -0.60 -2.25 1.01 | 0.07 -0.07 0.01 | 0.11 0.00 | -1.35 -1.32", "O2 | -0.19 -0.10 1.82 | 0.00 -0.01 0.06 | 0.15 0.00 | -1.35 -1.32", "O3 | -0.29 -1.83 -1.45 | 0.03 -0.04 -0.03 | 0.03 0.00 | -1.29 -1.28", "O4 | 2.27 0.47 0.33 | 0.05 -0.02 0.03 | 0.01 0.00 | -1.40 -1.40", "Zr1 | -1.75 2.05 -0.79 | -0.01 0.00 0.02 | 0.01 0.00 | 2.69 2.69", "O5 | -0.71 2.45 1.02 | -0.01 0.00 0.00 | 0.00 0.00 | -1.34 -1.35", "Zr2 | 1.63 -0.78 -1.37 | -0.03 -0.02 0.06 | 0.03 0.00 | 2.67 2.66", "Zr3 | 1.10 1.78 1.52 | -0.01 -0.06 0.01 | 0.00 0.00 | 2.69 2.70", "O6 | 0.54 0.19 -2.81 | -0.01 0.00 0.02 | 0.00 0.00 | -1.34 -1.35", "O7 | 2.11 -2.18 0.20 | 0.04 -0.03 0.00 | 0.04 0.00 | -1.36 -1.37", "Zr4 | -2.36 -1.08 2.05 | 0.09 0.05 -0.07 | 0.02 0.00 | 2.67 2.67", "O8 | -0.32 3.31 -1.50 | -0.01 0.00 0.01 | 0.00 0.00 | -1.34 -1.34", "O9 | -2.69 0.40 0.53 | -0.10 0.08 0.01 | 0.06 0.00 | -1.37 -1.37", "Zr5 | -1.59 -3.38 -0.83 | 0.01 0.01 0.02 | 0.00 0.00 | 2.74 2.75", "Zr6 | 1.09 -3.80 1.46 | 0.00 0.01 -0.01 | 0.01 0.00 | 2.72 2.73", "Zr7 | 0.55 -0.72 4.14 | -0.01 0.00 -0.04 | 0.00 0.00 | 2.75 2.75"]}, "curves_in_HSE06": {"columns": "x | Q in u½Å | the cell's energy in eV above its own minimum, of S_O(+5) | of S_O(+4). Brackets mark a point that the curve leaves out, as one charge's electrons are changing their state there or before it, and a dash one that wasn't obtained.", "points": ["-1.82 | -4.22 | 2.589 | (6.133)", "-1.33 | -3.06 | 1.392 | 4.403", "-0.86 | -1.99 | 0.595 | 2.969", "-0.41 | -0.95 | 0.138 | 1.795", "0.00 | 0.00 | 0.000 | 0.935", "0.25 | 0.58 | 0.052 | 0.537", "0.50 | 1.16 | 0.206 | 0.243", "0.75 | 1.73 | 0.462 | 0.062", "1.00 | 2.31 | 0.812 | 0.000", "1.38 | 3.18 | (1.345) | 0.146", "1.76 | 4.07 | – | 0.607", "2.15 | 4.97 | – | 1.405", "2.55 | 5.90 | – | 2.603"]}, "host_crystal": {"primitive_cell_Å": ["5.1534 0.0000 -0.0098", "0.0000 5.2249 0.0000", "-0.8617 0.0000 5.2606"], "supercell_matrix": [[-1, -2, -1], [1, -2, 1], [-2, 1, 1]], "nearest_image_Å": 12.5, "means_over_directions_in_r²SCAN": {"optical_permittivity": 4.86, "static_permittivity": 20.1, "mean_longitudinal_optical_phonon_meV": 87}, "masses_of_one_band_and_valley_in_HSE06": {"electron": {"density_of_states": 3.1, "harmonic_mean": 1.4}, "hole": {"density_of_states": 3.3, "harmonic_mean": 2.6}}}, "notes_on_the_results": {"notes_with_values_in_HSE06_unless_they_name_another_method": ["In S_O(+5), S has left its site.", "S_O(+5) is never the lowest charge (a negative U), by at least 1.57 eV: +6 and +2 are equal at 1.83 eV from the valence band's edge.", "This S_O(+4) lies 0.05 eV above the lowest that was found at that charge. The level between the two charges' lowest states is at 0.50 eV from the valence band's edge.", "In S_O(+4), S has left its site.", "S_O(+4) is never the lowest charge (a negative U), by at least 0.25 eV: +6 and +2 are equal at 1.83 eV from the valence band's edge.", "In HSE06, DD-r²SCAN, HISS and r²SCAN the charge correction of S_O(+5) is large or fits poorly, so the level is less sure.", "In r²SCAN the level lies outside the gap, so one of the two charges would give up its carrier to a band.", "With no defect, this host traps two holes in HSE06 as an O–O bond, and this level is little deeper than that, if at all. "]}, "run_times": ["HSE06 relaxation and search for lower electronic states in our DFT code, 3 runs (144 atoms): 21 to 32 s each on one H200.", "HSE06 in our DFT code: both charges' relaxations, the points of both curves, and the searches for lower electronic states (144 atoms): 140 s on one H200.", "HSE06 relaxation of the perfect supercell, and band edges in the primitive cell, in our DFT code (144 atoms): 16 s on one H200.", "HSE06 electron–phonon couplings with the band edges in our DFT code (144 atoms): 117 s on one H100.", "DD-r²SCAN in our DFT code: both charges' relaxations, the points of both curves, and the searches for lower electronic states (144 atoms): 177 s on one H200.", "DD-r²SCAN relaxation of the perfect supercell, and band edges in the primitive cell, in our DFT code (144 atoms): 24 s on one H200.", "HISS in our DFT code: both charges' relaxations, the points of both curves, and the searches for lower electronic states (144 atoms): 198 s on one H200.", "HISS relaxation of the perfect supercell, and band edges in the primitive cell, in our DFT code (144 atoms): 33 s on one H200.", "r²SCAN in our DFT code: both charges' relaxations, the points of both curves, and the searches for lower electronic states (144 atoms): 549 s on 32 vCPUs (Intel Xeon).", "r²SCAN relaxation of the perfect supercell, and band edges in the primitive cell, in our DFT code (144 atoms): 12 s on 32 vCPUs (AMD EPYC)."]}